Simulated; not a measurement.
{"formula": "Pd2Te2Se", "space_group": "P2_1/m", "property": "plasma frequency and Fermi velocity", "method": {"name": "r²SCAN", "program": "The DFT code and BoltzTraP2 26.3.1", "known_error": "In our tests on 28 metals, its plasma frequencies missed the measured ones by 13% in the median and were mostly too high, most of all in the magnets Fe and FeSn, at 1.7 and 2.6 times the measured."}, "notes": ["BoltzTraP2 interpolated the bands from 1848 irreducible k-points. The sums over the Fermi surface are at 300 K, without spin–orbit coupling. The plasma frequency is Drude's, unscreened. All electrons are taken to have one mean free path λ, which isn't calculated. Correlations that make electrons heavier are left out."], "values": {"plasma_frequency_eV": 3.95, "rms_fermi_velocity_1e5_m_per_s": 5.5, "resistivity_times_mean_free_path_1e-16_ohm_m2": 18.2, "lowest_plasma_frequency_eV": 3.49, "highest_plasma_frequency_eV": 4.36, "resistivity_times_mean_free_path_along_best_axis_1e-16_ohm_m2": 14.9, "resistivity_times_mean_free_path_along_worst_axis_1e-16_ohm_m2": 23.1}, "structure": {"cell": {"a": 5.737, "b": 3.855, "c": 10.356, "beta": 92.65}, "sites": [["Pd", "2e", 0.001, 0.25, 0.1687], ["Pd", "2e", 0.7521, 0.25, 0.4146], ["Te", "2e", 0.2566, 0.25, 0.4097], ["Te", "2e", 0.7526, 0.25, 0.9367], ["Se", "2e", 0.2805, 0.25, 0.7544]], "relaxed_in": "r²SCAN", "starting_structure": "a calculated one from the Alexandria database"}, "ground_state": {"method": "r²SCAN", "program": "dft", "energy_above_hull_meV_per_atom": 50, "magnetic_order": "none"}, "notes_on_the_results": {"notes": ["The plasma frequency is 4.36 eV at 7° from the normal to the bc plane, 3.96 along b and 3.49 at 7° from c, with a root mean square of 3.95. On their own k-mesh, these sums have 0.45 states per eV and atom at the Fermi level.", "The resistivity times λ is 14.9 × 10⁻¹⁶ Ω m² at 5° from the normal to the bc plane, 18.4 along b and 23.1 at 5° from c, with a harmonic mean of 18.2."]}, "run_times": {"this_property": ["r²SCAN single point with band energies, 8 runs (10 atoms, 192 k-points): from 17 s (bands at 95 k-points) to 32 s (bands at 924 k-points) on 16 vCPUs (AMD EPYC), summing to 3.6 min.", "BoltzTraP2, band interpolation and Boltzmann transport, 4 runs (10 atoms): from 4 s (6 bands, 95 irreducible k-points) to 18 s (7 bands, 1,848 irreducible k-points) on 4 vCPUs (AMD EPYC), summing to 31 s.", "Together these used 59 vCPU-minutes."]}}